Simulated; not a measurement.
{"step": "CH2CHCHCH2* → CH2CHCHCH* + H*", "face": "HfN(100)", "about": "Part of a network of reactions for the thermal atomic layer deposition of HfN on itself. The slab was cut from the crystal at rev-vdW-DF2's lattice (a = 4.529 Å), and is 6.9 Å thick, with its lowest 50% of atoms held and Hf and N outermost. In rev-vdW-DF2 it had the lowest surface energy of 6 endings with the film's own formula, of 6 low-index faces that aren't polar, each in its smallest cell. In rev-vdW-DF2's tests of this slab with Cl, CO and an adatom, a finer k-mesh than the energies' moved an energy of adsorption by up to 0.02 eV (1.1%), a wider cell (where the site was the same) by 0.01 eV (0.6%), and more held layers by 0.07 eV (3.0%), where the percentages are of those energies' mean size. Its low work function can bring the program's warning of density in the vacuum, but 7.5 Å more vacuum moved the energies of NH₃, NH₂ and Br by at most 0.001 eV (0.1% of their binding). Vibrations are taken on a rigid slab, so by the reduced mass the stretch of a bond to one of its N, other than H's, can be a quarter or more too low.", "method": "Plane-wave PAW DFT in our DFT code. rev-vdW-DF2 made the structures and vibrations, from starts that learned potentials proposed, and r²SCAN+rVV10, optB88-vdW and RPBE are single points on those structures. optB88-vdW is close kin to rev-vdW-DF2, so their agreement shows little, and RPBE has no dispersion, so it binds large fragments too weakly. A star marks what is adsorbed. Each fragment is alone in its cell on a clean face, where a film that grows is crowded and rough. Energies are electronic, with no zero-point energy unless they say so. The slab is Hf40N40, with its lowest 40 atoms held, in a cell of 1.03 nm² by 25 Å, with a dipole correction. Its k-mesh is 2×2 shifted for structures and 3×3 for energies, which are extrapolated from a Gaussian smearing of 0.2 eV. Each energy had a search for lower electronic states. rev-vdW-DF2's also tested for a magnet, and the other methods have spin only where it found one. Wavenumbers are with the slab held still, so by the reduced mass the stretch of a bond to one of its atoms is too low, by up to about half where that atom is much the lighter. Reactants and products are each at their lowest found, and apart, from runs that aren't among those timed here. Free molecules and solids were relaxed in rev-vdW-DF2 too, in cells and meshes of their own, and each method has one cutoff for them and the slab. Atoms count as bonded within 1.22 times the sum of their covalent radii plus 0.1 Å, and hollows of different stacking aren't told apart.", "search": "The learned potential PET-MAD began 18 scans and 40 guesses with the bonds half made, and refined the lowest, which it also tried at 24 other places. Another learned potential climbed from 32 copies of the lowest tops. DFT tried 3 of the lowest paths, and a lower one may exist. Moves between sites and conformers are taken to be faster than the step. One calculator jumped between all these structures, which is the likely cause of any warning on its trajectory's energy.", "known_errors": ["Against 15 barriers of small molecules on Ru, Rh, Ir and NiAl, derived from measurements (three are those of functionals that match molecular beams, one of them RPBE), the mean absolute error was 0.41 eV (46% of the mean size) in rev-vdW-DF2, 0.50 (55%) in r²SCAN+rVV10, 0.35 (39%) in optB88-vdW and 0.16 (18%) in RPBE. On average rev-vdW-DF2 put the 7 from the gas 0.56 eV (77%) too low, the 5 splittings on the surface 0.29 eV (31%) too low and the 3 recombinations 0.28 eV (22%) too high. In rev-vdW-DF2, 29 differences between them of over 0.2 eV (0.87 on average) were 58% off, and 86% had the right sign. So rev-vdW-DF2 missed our pass mark (0.2 eV and 25%, with differences under 50% off and 85% right in sign). RPBE met it. Trends between faces are barely tested. No measured case had a halogen, a precursor or a large ligand, or was on Mo or a silicide.", "A random 162 steps were searched again on PET-MAD alone, about three times as hard and from another seed. In rev-vdW-DF2 its top was over 0.1 eV lower (about 14% of a typical barrier) in 24, and that much higher in 11. Only 10 of the lower ones were converged saddles that lead to the products, and those were at most 0.5 eV lower.", "As a test of the program alone, VASP made r²SCAN+rVV10 single points on the same structures for 1099 steps of smaller fragments without spin. Its barriers differed from our DFT code's by a mean 0.004 eV (0.6% of their mean size), and by at most 0.03."], "outcome": "The top is a saddle that was converged on DFT's forces, with a negative curvature along its mode. DFT relaxations from its two sides gave the structures before and after it. Those could stop at 0.05 eV/Å, so either may be a shelf and no true minimum.", "top_above_the_reactants_eV": {"rev-vdW-DF2": 1.7, "r²SCAN+rVV10": 1.79, "optB88-vdW": 1.73, "RPBE": 1.9, "range": "0.20 eV, 11% of their mean size (0.09 eV without RPBE)"}, "top_above_the_free_molecule_eV": {"rev-vdW-DF2": -0.67, "r²SCAN+rVV10": -1.17, "optB88-vdW": -0.84, "RPBE": 0.45, "range": "1.62 eV, 207% of their mean size (0.50 eV without RPBE)", "signs": "differ, but only by RPBE's"}, "reaction_energy_eV": {"rev-vdW-DF2": 0.84, "r²SCAN+rVV10": 0.65, "optB88-vdW": 0.74, "RPBE": 0.85, "range": "0.20 eV, 26% of their mean size (0.19 eV without RPBE)", "signs": "agree"}, "rates": {"about": "By transition-state theory, at kT/h over the highest in free energy of the top and the two sides, with no tunnelling, diffusion or count of equivalent paths. Where two fragments meet, a constant is per site, and is to be multiplied by both coverages. The adsorbate's atoms vibrate harmonically on a rigid slab, with imaginary modes and those under 50 cm⁻¹ raised to that, which understates the entropy of what is loosely bound.", "°C": [200, 300, 400], "forward": {"rev-vdW-DF2_zero_point_change_to_the_top_eV": -0.18, "rev-vdW-DF2_prefactor_over_the_top_at_300_°C_per_s": "9.4e+12", "log10_rate_constant_per_s": {"rev-vdW-DF2": [-3.4, -0.4, 1.6], "r²SCAN+rVV10": [-4.3, -1.2, 0.9], "optB88-vdW": [-3.6, -0.7, 1.4], "RPBE": [-5.5, -2.2, 0.1], "range": [2.1, 1.8, 1.5], "range_without_RPBE": [0.9, 0.8, 0.7]}}, "backward": {"rev-vdW-DF2_zero_point_change_to_the_top_eV": 0.0, "rev-vdW-DF2_prefactor_over_the_top_at_300_°C_per_s": "8.7e+12", "log10_rate_constant_per_s": {"rev-vdW-DF2": [3.8, 5.4, 6.5], "r²SCAN+rVV10": [0.7, 2.9, 4.4], "optB88-vdW": [2.4, 4.3, 5.6], "RPBE": [1.7, 3.7, 5.1], "range": [3.1, 2.5, 2.1], "range_without_RPBE": [3.1, 2.5, 2.1]}}, "from_the_gas": {"about": "Of an ideal gas that is trapped at every collision, and then either leaves or takes this step, on 15 sites a nm².", "collisions_per_site_and_s_at_10_Pa": [11000.0, 10000.0, 9200.0], "log10_chance_per_collision": {"rev-vdW-DF2": [0.0, 0.0, 0.0], "r²SCAN+rVV10": [0.0, 0.0, 0.0], "optB88-vdW": [0.0, 0.0, 0.0], "RPBE": [-8.1, -7.4, -6.9], "range": [8.1, 7.4, 6.9], "range_without_RPBE": [0.0, 0.0, 0.0]}}}, "in_rev-vdW-DF2": {"apart": {"CH2CHCHCH2*": "C to 1 Hf (×4)", "CH2CHCHCH*": "C to 2 Hf; C to 1 Hf (×2)", "H*": "H to 1 Hf"}, "along_the_path": {"before": {"eV_against_the_top_on_the_structures_mesh": -1.12, "parting_C1–H3_Å": 1.1, "bonded": "C to 1 Hf (×4)"}, "top": {"eV_against_the_top_on_the_structures_mesh": 0.0, "parting_C1–H3_Å": 1.81, "bonded": "C to 2 Hf; H to 1 Hf; C to 1 Hf (×3)"}, "after": {"eV_against_the_top_on_the_structures_mesh": -0.59, "parting_C1–H3_Å": 2.73, "bonded": "C to 2 Hf; H to 2 Hf; C to 1 Hf (×3)"}}, "at_the_top": {"bonds_to_the_slab_Å": {"C1–Hf(s)": [2.35, 2.39], "H3–Hf(s)": [1.94], "C4–Hf(s)": [2.59], "C6–Hf(s)": [2.62], "C8–Hf(s)": [2.54]}, "own_bonds_Å": {"C1–C4": 1.41, "C4–C6": 1.44, "C6–C8": 1.4}, "bader_charge_e": -1.37, "bader_charges_e": {"C1": -0.47, "C4": -0.17, "C6": -0.13, "C8": -0.24}, "work_function_eV": {"clean": 2.87, "with_it": 3.28}, "d_band_centre_of_the_bonded_atoms_when_clean_eV": 1.44, "largest_move_of_a_slab_atom_Å": 0.37, "wavenumbers_cm-1": "746i 95 141 198 240 307 321 338 437 488 588 623 686 751 838 865 906 1031 1182 1206 1214 1295 1393 1409 1485 2925 2939 2976 3006 3090", "structure_Å": "C1 0.00 0.00 1.94; H2 -0.96 -0.29 2.40; H3 0.31 1.78 2.01; C4 1.13 -0.66 2.49; H5 0.98 -1.50 3.19; C6 2.47 -0.17 2.37; H7 2.53 0.92 2.25; C8 3.68 -0.86 2.50; H9 3.69 -1.92 2.76; H10 4.59 -0.30 2.75; Hf(s) -0.38 1.54 0.21; Hf(s) 0.56 -1.34 0.05; Hf(s) 3.58 -0.41 0.00"}}, "notes": ["No barrier was sought between the gas and its adsorbed state."], "run_times": ["a search for a fragment's poses with the learned potential PET-MAD (90 atoms): 453 s on 16 vCPUs (AMD EPYC).", "a search for a step's saddles with the learned potential PET-MAD (90 atoms): 539 s on 16 vCPUs (AMD EPYC).", "rev-vdW-DF2 search for a saddle and its ends in our DFT code, with the learned potential PET-MAD choosing the steps (90 atoms): 973 s on 16 vCPUs (AMD EPYC).", "rev-vdW-DF2 relaxation of a slab in our DFT code (80 atoms): 41 s on 16 vCPUs (AMD EPYC).", "rev-vdW-DF2 single point on a slab in our DFT code, with a search for lower electronic states, 3 runs (80 to 90 atoms): 50 to 641 s each on 16 vCPUs (AMD EPYC, Intel Xeon).", "r²SCAN+rVV10 single point on a slab in our DFT code, with a search for lower electronic states, 2 runs (80 to 90 atoms): 185 to 452 s each on 16 vCPUs (AMD EPYC, Intel Xeon).", "optB88-vdW single point on a slab in our DFT code, with a search for lower electronic states, 2 runs (80 to 90 atoms): 68 to 117 s each on 16 vCPUs (AMD EPYC).", "RPBE single point on a slab in our DFT code, with a search for lower electronic states, 2 runs (80 to 90 atoms): 60 to 79 s each on 16 vCPUs (AMD EPYC, Intel Xeon).", "searches for saddles and their ends with a learned potential, and not DFT (90 atoms): 21 s on one shared H100.", "rev-vdW-DF2 force constants of an adsorbate by finite differences in our DFT code, 2 runs (90 atoms): 791 to 906 s each on 16 vCPUs (AMD EPYC)."]}